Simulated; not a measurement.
{"formula": "Pd2Pt3Ag", "space_group": "P-3m1", "property": "Bader charges", "method": {"name": "r²SCAN, with Bader's analysis of the density", "program": "our DFT code", "known_error": "In our tests on over 100 crystals, our DFT code's and VASP's mean charges of an element differed by 0.01 e in the median, and by about 0.3 e at most, in perchlorates, where our DFT code's match a calculation with all the electrons."}, "notes": ["Sites are numbered by element in the order of the structure's list, and are given only where an element's atoms differ by 0.05 e or more.", "A Bader charge is not an oxidation state: in a salt it's usually smaller, and in an alloy it also counts how the atoms share the space.", "Our own script averages the atoms' charges, and gives any maximum of the density on a bond between two like atoms of a non-metal or metalloid to those atoms.", "Electrons between the atoms, as in an electride, count as an atom's unless the density has a maximum there.", "The values leave out spin–orbit coupling."], "caution": "The crystal's structure or ground state is in some doubt; see the notes after the results.", "values": {"mean_charges_e": {"Pd": 0.11, "Pt": -0.15, "Ag": 0.21}, "charges_of_unlike_sites_e": {"Pt1": -0.1, "Pt2": -0.17}, "mean_basin_volumes_Å3": {"Pd": 14.2, "Pt": 16.5, "Ag": 14.6}}, "structure": {"cell": {"a": 2.767, "c": 13.944}, "sites": [["Pd", "2d", "1/3", "2/3", 0.1634], ["Pt", "1a", 0, 0, 0], ["Pt", "2d", "1/3", "2/3", 0.6715], ["Ag", "1b", 0, 0, 0.5]], "relaxed_in": "r²SCAN", "starting_structure": "a calculated one from the Open Quantum Materials Database"}, "ground_state": {"method": "r²SCAN", "program": "our DFT code", "energy_above_hull_meV_per_atom": 11, "magnetic_order": "ferromagnetic", "kind_of_order_is_decided_in_this_method": false}, "notes_on_the_results": {"notes": ["The remaining notes are on the crystal's structure and ground state.", "The magnetic order is undecided, since the lowest states are too close to rank with confidence. DFT often gives a metal weak moments that the real one lacks, so this one's may not be real.", "The moments vanish in a run with spin–orbit coupling, so the magnetic order that is given may exist only without it."]}, "run_times": {"this_property": ["Our DFT code, r²SCAN single point with Bader charges (6 atoms, 1,296 k-points, spin-polarised): 71 s on 4 vCPUs (AMD EPYC)."]}}